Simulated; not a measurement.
{"formula": "CsAlTe2", "space_group": "C2/c", "property": "refractive index and optical absorption", "method": {"name": "r²SCAN+rVV10 by independent particles, moved to HSE06's gap, without excitons, local fields, phonons or spin–orbit coupling", "program": "dft", "known_error": "In our tests on 54 crystals with direct gaps over 1.2 eV, it missed the refractive index measured below the gap by 3% on average, while Abbe numbers were about a quarter too high, and absorption near the edge was often only half the measured."}, "notes": ["If p, d or f levels of Te form a band edge, spin–orbit coupling mixes them, which can brighten a weak or forbidden transition, though not one that parity forbids, and can shrink the spread between polarisations.", "The onsets share the error of HSE06's gap. In our tests on 150 semiconductors to which it gave 1 to 4 eV, HSE06 missed the measured gap by 0.3 eV on average, and was up to about 1 eV too narrow in ionic ones.", "Coordinates of k are in the reciprocal axes of the conventional cell.", "The remaining notes are on the crystal's structure and ground state.", "The gap in r²SCAN+rVV10 is typically 20 to 30% too narrow, by our tests."], "caution": "Some of these results are doubtful; see the notes after them.", "values": {"refractive_index_at_long_wavelengths": 2.24, "electronic_permittivity": 5.0, "refractive_index_at_589_nm": 2.37, "refractive_index_at_589_nm_by_polarisation": {"nearly perpendicular to the bc plane": 2.31, "along b": 2.36, "at 3° from c": 2.45}, "birefringence_at_long_wavelengths": 0.119, "birefringence_at_589_nm": 0.136, "abbe_number": 12, "onset_of_direct_absorption_at_1_per_μm_eV": 3.24, "onset_above_band_gap_eV": 0.47, "onset_of_direct_absorption_at_10_per_μm_eV": 3.86, "direct_absorption_at_589_nm_per_μm": 0, "efficiency_of_an_ideal_solar_cell_0.5_μm_thick_by_direct_absorption_percent": 2.4}, "structure": {"cell": {"a": 8.102, "b": 13.249, "c": 6.54, "beta": 114.32}, "sites": [["Cs", "4e", 0, 0.1356, 0.25], ["Al", "4e", 0, 0.5029, 0.25], ["Te", "8f", 0.1919, 0.3879, 0.1032]], "relaxed_in": "r²SCAN+rVV10", "starting_structure": "a calculated one from the Alexandria database"}, "ground_state": {"method": "r²SCAN+rVV10", "program": "dft", "energy_above_hull_meV_per_atom": 0, "magnetic_order": "none"}, "notes_on_the_results": {"notes": ["Every transition is moved up by 0.39 eV, which makes the least direct gap 3.08 eV, as in HSE06. The band gap in HSE06 is 2.78 eV, and without phonons nothing is absorbed between the two.", "The transition across r²SCAN+rVV10's least direct gap, at a point near k = (0.33, 0.03, 0.39), is weak: its Kane energy 2|p|²/m is 0.10 eV, as a mean over polarisations. The first transition at that point whose mean Kane energy is 1 eV or more lies 1.68 eV higher.", "Some polarisation reaches 1 per μm at 3.14 eV, and at 3.28 eV all of them do, a spread of 0.14 eV. The first polarisation lies nearly perpendicular to the bc plane and the last at 5° from c, 88° apart.", "Up to 10 eV, the mean ε₂, smoothed by 0.1 eV, has a peak of 11 at 5.6 eV.", "Sunlight (AM1.5G) offers 3.3 mA/cm² above the band gap of 2.78 eV, of which a film 500 nm thick on a mirror, with no reflection at its front, absorbs 1.1 by direct transitions. With only the radiative loss of a perfect absorber with that gap, a film's efficiency would be 2.4%. With so indirect a gap a real film also absorbs with a phonon's help, as silicon does, and could be far more efficient.", "Spin–orbit coupling, which is left out, narrows the least direct gap by 0.07 eV, and may move the onsets by as much."]}, "run_times": {"this_property": ["HSE06 single point with band energies (8 atoms, 36 k-points, bands at 8 k-points): 31 s on 16 vCPUs (Intel Xeon).", "r²SCAN+rVV10 single point with independent-particle optics (8 atoms, 63 k-points, 98 bands, k·p interpolation between the k-points): 53 s on 4 vCPUs (AMD EPYC).", "r²SCAN+rVV10 single point with independent-particle optics (8 atoms, 63 k-points, 1 k-point for the optics, 22 empty bands): 21 s on 4 vCPUs (AMD EPYC).", "Together these used 13 vCPU-minutes."]}}